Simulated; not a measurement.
{"formula": "Cs2CeBr4Cl2", "space_group": "C2/m", "property": "lattice thermal conductivity", "of": {"temperature_K": 600}, "method": {"name": "the phonons' Boltzmann equation with three-phonon, four-phonon and isotope scattering, and wave-like tunnelling between branches, on forces from r²SCAN+rVV10", "program": "The DFT code, phono3py 4.13 and FourPhonon 1.3, with our own scripts for the force constants", "known_error": "In our tests near 300 K, some in PBEsol, crystals that were too anharmonic for this method or had imaginary modes came out at 0.3 to 4 times the measured value."}, "notes": ["Br and Cl are ordered here on sites with like surroundings, over which a real sample may mix them at random. The conductivity is the ordered model's. Scattering by disorder is left out, so the disordered alloy's may be several times lower, above all where it mixes unlike masses.", "Wavevectors q are in the reciprocal axes of the conventional cell.", "The remaining notes are on the crystal's structure and ground state.", "The gap of a halide in r²SCAN+rVV10 is typically 25 to 35% too narrow, by our tests."], "caution": "Some of these results are doubtful; see the notes after them.", "structure": {"cell": {"a": 13.144, "b": 7.739, "c": 6.198, "beta": 91.71}, "sites": [["Cs", "4i", 0.3305, 0, 0.7395], ["Ce", "2a", 0, 0, 0], ["Br", "8j", 0.0882, 0.2574, 0.755], ["Cl", "4i", 0.1655, 0, 0.2447]], "relaxed_in": "r²SCAN+rVV10", "starting_structure": "a calculated one from the Alexandria database"}, "values": {"conductivity_W_per_m_K": null}, "ground_state": {"method": "r²SCAN+rVV10", "program": "dft", "energy_above_hull_meV_per_atom": 5, "magnetic_order": "none"}, "notes_on_the_results": {"notes": ["The conductivity isn't settled, since in displacements as large as thermal motion's at 600 K the cubic forces are 34.8% of the harmonic ones, and we trust force constants of the lattice at rest only up to 30%. The fitted force constants give no imaginary phonon.", "Its phonons' widths are on average 21.2% of their frequencies, counting none as over 100%, where we trust this perturbation theory only up to 8%. Without four-phonon scattering, whose calculated rates are unsure once they are so high, the mean width would be 8.7%. The solution itself came to 0.21 W/(m K), as a mean over directions. That and the figures below may be far off, and count as no values. In our tests, crystals that were too anharmonic mostly came out at 0.4 to 0.9 times their measured conductivities, but CuI at 4 times. The force constants were fitted to the forces in 158 randomly displaced supercells, with Born charges found by perturbation theory with r²SCAN.", "By direction, the solution came to 0.22 W/(m K) along a, 0.22 along b and 0.19 along c.", "The heat capacity is 1.18 MJ/(m³ K). In displacements as large as classical thermal motion's, the cubic forces are 35% of the harmonic ones. The strongest bonds set that figure, which says little of a loosely held atom. Over all the modes, most of which carry little heat, the phonons' widths are on average 21.2% of their frequencies, and would be 8.7% without four-phonon scattering. Four-phonon collisions make 40% of the scattering of those that carry the heat.", "Half of the heat is carried by phonons below 26 cm⁻¹, and nine tenths below 201, in a spectrum that reaches 298 and whose widest gap runs from 105 to 142. Half is carried by free paths of over 1.5 nm, in modes that hold 1.9% of the heat capacity. Half is carried by phonons that are faster than 1.3 km/s, and half by those that live longer than 1.1 ps. These medians follow whichever modes still carry the heat, so more scattering can raise them.", "By frequency, in steps of 25 cm⁻¹ from zero, the shares of the heat are 48, 27, 9, 2, 0, 1, 1, 2 and 6%, with 4% above 225. By branch, counted from the lowest at each wavevector, the first 6 carry 22, 26, 17, 5, 2 and 2%, and the other 21 together 27%.", "These are the 8 modes with the largest shares of the heat on this mesh of 1,170 wavevectors, each with its number of equivalent wavevectors, its frequency, speed and lifetime, and their joint share: branch 3 at q = (1/5, 0, 0), ×2, 14 cm⁻¹, 2.6 km/s, 6.8 ps, 2.3%; branch 3 at q = (0, 0, 1/13), ×2, 10 cm⁻¹, 2.5 km/s, 8.1 ps, 1.9%; branch 3 at q = (0, 1/9, 0), ×2, 12 cm⁻¹, 2.5 km/s, 6.1 ps, 1.8%; branch 2 at q = (1/5, 1/9, 0), ×4, 10 cm⁻¹, 1.4 km/s, 9.4 ps, 1.4%; branch 2 at q = (0, 1/9, 1/13), ×4, 9 cm⁻¹, 1.4 km/s, 9.0 ps, 1.3%; branch 3 at q = (0, 1/9, 1/13), ×4, 16 cm⁻¹, 2.4 km/s, 3.0 ps, 1.3%; branch 2 at q = (0, 1/9, 0), ×2, 7 cm⁻¹, 1.5 km/s, 11 ps, 1.1%; branch 3 at q = (1/5, 0, −1/13), ×2, 16 cm⁻¹, 2.4 km/s, 4.3 ps, 1.0%. The modes nearest Γ also stand for the longer waves that the mesh misses, so their shares, and those of the lowest frequencies, depend on the mesh. The four-phonon rates are sampled at random, so the lifetime and share of a mode that is scattered mostly that way can be far off.", "It would be 42% higher without four-phonon scattering, the same with one isotope of each element, and the same by relaxation times, which treat every collision as resisting the flow. Tunnelling between modes gives 55% of it, or 0.11 W/(m K), which is left out of the shares of the heat above. Our own correction for the longest sound waves, which phono3py's mesh samples poorly, gives 4% of the conductivity. In grains of 100 nm, whose walls scatter every phonon, it is 0.21 W/(m K), or 100% as much. That includes 0.11 W/(m K) of tunnelling, which was calculated again with the walls' scattering added to the modes' widths. Of the heat in those grains, tunnelling aside, half is carried below 27 cm⁻¹ and nine tenths below 203, and the lowest three branches carry 63%. With tunnelling, the conductivity within such a grain is 0.21 W/(m K) along a, 0.21 along b and 0.19 along c. Tunnelling isn't calculated again for the mean values without four-phonon scattering and with one isotope of each element, but is held at 0.11 W/(m K).", "By the fitted force constants, the lowest optical mode at Γ is 23 cm⁻¹, with 60% of its kinetic energy on Br, 20% on Cl and 20% on Cs; and the lowest mode of the waves that double the cell, at the zone-boundary point q = (1, 0, 0), is 19 cm⁻¹, moving the atoms mostly along c, with 48% of its kinetic energy on Br, 23% on Cs and 20% on Ce. Under 40 cm⁻¹ the fit can be off by tens of cm⁻¹, and can hide a weak instability. A mode can be low because its atoms are heavy, so these shares needn't show which atom is held most loosely.", "At 600 K its phonons are strongly damped. Heat then also shifts their frequencies, which is left out, and can change the value by a third or more.", "A separate calculation of its harmonic spectrum, by frozen waves, found no imaginary mode at its own wavevectors."]}, "run_times": {"this_property": ["Drawing of randomly displaced supercells: 1 s on 4 vCPUs (AMD EPYC).", "r²SCAN+rVV10 single point, 162 runs: from 7 s (27 atoms, 9 k-points) to 52 s (36 atoms, 12 k-points) on 16 vCPUs, summing to 41 min.", "r²SCAN DFPT permittivity and Born charges with their ground state (9 atoms, 80 k-points, 96-point k-mesh for the field's response in a reduced basis, 8×8×8 k-mesh for the sum of the electric susceptibility): 2.8 min on 16 vCPUs (Intel Xeon).", "phono3py and FourPhonon, phonon Boltzmann transport with three-phonon scattering and randomly sampled four-phonon processes, after a fit of force constants to given forces (9 atoms, 1,170 three-phonon q-points): 7.5 min on 16 vCPUs (AMD EPYC).", "Together these used 14 vCPU-hours."]}}